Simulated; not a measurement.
{"formula": "AgTiS2", "space_group": "P6_3/mmc", "property": "plasma frequency and Fermi velocity", "method": {"name": "r²SCAN", "program": "The DFT code and BoltzTraP2 26.3.1", "known_error": "In our tests on 28 metals, its plasma frequencies missed the measured ones by 13% in the median and were mostly too high, most of all in the magnets Fe and FeSn, at 1.7 and 2.6 times the measured."}, "caution": "Some of these results are doubtful; see the notes after them.", "values": {"plasma_frequency_eV": null, "rms_fermi_velocity_1e5_m_per_s": null, "resistivity_times_mean_free_path_1e-16_ohm_m2": null}, "structure": {"cell": {"a": 3.4, "c": 15.382}, "sites": [["Ag", "2c", "1/3", "2/3", 0.25], ["Ti", "2a", 0, 0, 0], ["S", "4f", "1/3", "2/3", 0.0936]], "relaxed_in": "r²SCAN", "starting_structure": "a calculated one from the Alexandria database"}, "ground_state": {"method": "r²SCAN", "program": "dft", "energy_above_hull_meV_per_atom": 68, "magnetic_order": "none"}, "notes_on_the_results": {"notes": ["The sums over the Fermi surface are at 300 K, without spin–orbit coupling. The plasma frequency is Drude's, unscreened. All electrons are taken to have one mean free path λ, which isn't calculated. Correlations that make electrons heavier are left out. The figures below failed a check, so they are only a guide, and aren't given as values.", "The plasma frequency is 3.21 eV in the ab plane and 3.95 along c, with a root mean square of 3.47. The root-mean-square velocity is 4.58 × 10⁵ m/s. On their own k-mesh, these sums have 0.42 states per eV and atom at the Fermi level.", "The resistivity times λ is 20.5 × 10⁻¹⁶ Ω m² in the ab plane and 17.3 along c, with a harmonic mean of 19.3.", "These figures aren't settled: between the two densest k-meshes that were used, the lowest, the middle and the highest plasma frequency differ by 0.00, 0.00 and 0.62 eV, and their root mean square by 6%.", "A check of the slopes at some points suggests that the interpolation makes the plasma frequency about 4% too high."]}, "run_times": {"this_property": ["r²SCAN single point with band energies, 2 runs (8 atoms, 432 k-points): 9 s (bands at 48 k-points) and 14 s (bands at 120 k-points) on 4 vCPUs (AMD EPYC).", "r²SCAN single point with band energies, 21 runs (8 atoms, 432 k-points): from 6 s (bands at 320 k-points) to 28 s (bands at 1,669 k-points) on 16 vCPUs, summing to 5.2 min.", "BoltzTraP2, band interpolation and Boltzmann transport, 5 runs (8 atoms, 6 bands): from 3 s (48 irreducible k-points) to 27 s (1,827 irreducible k-points) on 4 vCPUs (Intel Xeon), summing to 43 s.", "BoltzTraP2, band interpolation and Boltzmann transport, 2 runs (8 atoms, 6 bands): 2.1 min (4,680 irreducible k-points) and 21 min (13,351 irreducible k-points) on 32 vCPUs (Intel Xeon).", "Together these used 14 vCPU-hours."]}}